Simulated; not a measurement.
{"title": "AsH₂C(CH₃)₃(g) + Cl* → AsHC(CH₃)₃* + HCl(g), at a surface Al atom on AlAs(110)", "sort": "exchange with a surface group", "process": "epitaxy on AlAs from the vapour, or its doping, pretreatment or contamination", "equation": "AsH₂C(CH₃)₃(g) + Cl* → AsHC(CH₃)₃* + HCl(g)", "surface": "AlAs(110): unreconstructed, and the face of cleavage rather than the usual one of growth. It is clean but for the reacting site. The site is two bonded surface atoms (Al and As), of which the first bears Cl and the second H. The step takes place at the first of those two atoms. In the equation, * marks a group on the surface.", "molecules": ["tert-butylarsine"], "series": [{"series": "exchange with a surface group, as the reaction changes (crystal: AlAs; face: (110); cover of the other sites: none; other atom's group: H; at a surface Al atom)", "what_changes": "the reaction", "here": "AsH₂C(CH₃)₃(g) + Cl* → AsHC(CH₃)₃* + HCl(g)"}, {"series": "exchange with a surface group, as the crystal changes (reaction: AsH₂C(CH₃)₃(g) + Cl* → AsHC(CH₃)₃* + HCl(g); face: (110); cover of the other sites: none; other atom's group: H)", "what_changes": "the crystal", "here": "AlAs, at a surface Al atom"}], "method": {"slab": "The slab has 5 atomic layers, and was built at the bulk's r²SCAN+rVV10 lattice constants. Its lowest layer is held, as is the underside's ending of H. The top's reconstruction and cover were chosen, and weren't tested against others. For this record DFT relaxed all but the 24 held atoms of the slab's 74 (Al₃₀As₃₀H₁₃Cl), in a periodic cell of 12.02 by 11.33 Å at 90° (1.36 nm²) that is 27.5 Å high.", "dft": "Plane-wave PAW DFT in our DFT code, with a cutoff of 510 eV (around which the plane waves fade out), a 2×2 mesh of k-points shifted from Γ by 0.5 and 0.5 of a step, Gaussian smearing of 0.02 eV and a dipole correction. Each gas is one molecule in a box, at the same cutoff. Structures were converged on r²SCAN+rVV10's own forces, to 0.03 eV/Å unless a doubt says otherwise, by our optimiser, in which a learned potential only chooses the next point. Each energy is then a single point with a search for lower electronic states, magnetic ones included. The values in HSE06-D3(BJ), rev-vdW-DF2, RPBE and ωB97M-V are such single points on r²SCAN+rVV10's structures, and not those methods' own minima or saddles. RPBE has no dispersion term, so can put a state that dispersion binds, as it does a large adsorbed molecule, far too high.", "search": "Paths were searched with the potential PET-MAD (PET-MAD-S 1.6, learned from r²SCAN without spin), with D3(BJ) added. From 3 choices of reacting atoms it relaxed 80 poses with the bonds half made, tried to climb from 15 of them to saddles, and drove the bonds from 10 other starts, and found 9 paths, repeats included. A first search, which drew the gas to the group's own site, gave a higher path. This one drew it to the bare atoms beside that site. One of the lowest paths was then tried in DFT. A lower path, or another reaction altogether, may exist. Any barrier between the gas and the path's start wasn't searched for in DFT.", "zero_point_terms": "They are harmonic, from the vibrations of 13 atoms at and around the reacting bonds, with all the others held. Each is for r²SCAN+rVV10's own states, and needn't suit a method whose value is between others. None is given for a value whose free molecule isn't wholly among those atoms."}, "known_errors": ["This sort of step hasn't been checked against measurements. Where 17 of our saddles' energies from the gas were set against experiments, mostly for small molecules on silicon and metals, r²SCAN+rVV10 was off by 0.38 eV on average (70% of their mean size), and too low in 16. On the same structures the error was 0.30 eV (55%) in rev-vdW-DF2, 0.28 eV (51%) in RPBE.", "In 94 random steps of this kind, a second search with two to four times the tries found a path more than 0.1 eV lower, or one with no barrier, in 6, where barriers averaged 1.0 eV. Six slower ones hadn't ended, and neither search can find a mechanism that wasn't among its routes.", "On our structures, mostly of non-metals, VASP's single points repeated 133 of r²SCAN+rVV10's barriers to 0.008 eV on average (1% of their mean size), and 159 reaction energies to 0.012 eV (1%). A finer k-mesh moved such values by under 0.01 eV on average (under 1%), and by 0.17 eV at most.", "Energies are electronic ones, extrapolated to no smearing, with no zero-point, thermal or entropy terms and no spin–orbit coupling. They hold for this slab and coverage, and the slab's size wasn't varied for this case."], "reacting_bonds": {"site_and_mechanism": "the molecule's H atom bonds to the surface group's Cl atom, and the rest of the molecule stays on the surface", "bonds_to_form": ["H89–Cl74"], "bonds_to_break": ["As75–H89"], "pairs_that_the_search_drew_together": ["As75–Al7"], "bonds_free_to_break_or_stay": ["Al8–Cl74"]}, "outcome": "No saddle was found. The atoms were dragged into the product's bonding, and fell out of it when they were let go. So as far as it was followed, the step needs only the rise to the products apart. The rest of the way to the gas wasn't calculated.", "values": [{"quantity": "rise with no saddle", "definition": "The energy of the products apart less that of the path's start. r²SCAN+rVV10 found no saddle on the way. The other methods didn't test for one.", "eV": {"r²SCAN+rVV10": 2.43, "HSE06-D3(BJ)": 2.49, "rev-vdW-DF2": 2.17, "RPBE": 1.74, "ωB97M-V": 2.44}, "agreement": "The slab's 4 methods with dispersion span 0.32 eV, or 13% of r²SCAN+rVV10's value.", "zero_point_term_to_add_eV": {"r²SCAN+rVV10": -0.09}}, {"quantity": "adsorption energy", "definition": "The energy of the path's start less that of the reactants apart. It's negative where the gas binds, before it reacts. Only places near the reacting sites were searched.", "eV": {"r²SCAN+rVV10": -1.39, "HSE06-D3(BJ)": -1.67, "rev-vdW-DF2": -1.2, "RPBE": -0.42, "ωB97M-V": -1.44}, "agreement": "The slab's 4 methods with dispersion agree on the sign, and span 0.47 eV, or 34% of r²SCAN+rVV10's value. RPBE, without dispersion, has the same sign as r²SCAN+rVV10."}, {"quantity": "reaction energy", "definition": "The energy of the products apart less that of the reactants apart. It's negative where the step releases energy. The surface after was relaxed from this path's end, and may not be in its lowest form.", "eV": {"r²SCAN+rVV10": 1.04, "HSE06-D3(BJ)": 0.82, "rev-vdW-DF2": 0.97, "RPBE": 1.32, "ωB97M-V": 1.0}, "agreement": "The slab's 4 methods with dispersion agree on the sign, and span 0.22 eV, or 21% of r²SCAN+rVV10's value. RPBE, without dispersion, has the same sign as r²SCAN+rVV10."}, {"quantity": "reaction energy to the lowest product found", "definition": "The same equation's energy, to the lowest product found, which DFT relaxed from a like state that this or another case had reached on the same face. This case's series take this value. In it Al7 is bonded to As19, As4, As6 and As75; Al8 is bonded to As20, As4, As5 and As75; As75 is bonded to H90, C76, Al8 and Al7. It's the lower of the two in r²SCAN+rVV10, but in ωB97M-V the product of the plain reaction energy lies lower.", "eV": {"r²SCAN+rVV10": 0.97, "HSE06-D3(BJ)": 0.71, "rev-vdW-DF2": 0.93, "RPBE": 1.33, "ωB97M-V": 1.04}, "agreement": "The slab's 4 methods with dispersion agree on the sign, and span 0.33 eV, or 34% of r²SCAN+rVV10's value. RPBE, without dispersion, has the same sign as r²SCAN+rVV10."}], "states": {"about": "All of these are r²SCAN+rVV10's, unless a key names another method. An atom's number is its place in the cell, and a bonded neighbour is any atom within about 1.3 times the sum of the covalent radii, which at a saddle can be a mere contact. Energies count from the surface before the step, with any arriving gas far away. Stiff vibrations are the harmonic ones above 1300 cm⁻¹, of the atoms around the reacting bonds alone. A slab's gap and edges are those of the whole thin slab at its k-points, surface states and underside included, so they aren't the material's own. Those points omit Γ, so they can overstate even the slab's gap, and serve only to compare states. Where a molecule has no bound empty level, its LUMO is a state of its box. The dipole is the whole cell's, and is positive where its positive end is on top.", "in_order": [{"state": "the surface before the step", "is": "a minimum", "lengths_Å": {"Al8–Cl74": 2.12}, "stiff_vibrations_per_cm": [2206], "bonded_neighbours_Å": {"Al7": "As6 2.37, As19 2.39, As4 2.44", "Al8": "Cl74 2.12, As5 2.43, As20 2.47, As4 2.54", "Cl74": "Al8 2.12"}, "bader_charges_e": {"Al7": 1.99, "Al8": 2.21, "Cl74": -0.85}, "gap_eV": {"r²SCAN+rVV10": 1.92, "HSE06-D3(BJ)": 2.28}, "band_edges_from_the_vacuum_eV": {"r²SCAN+rVV10": {"highest_filled": -5.96, "lowest_empty": -4.04}, "HSE06-D3(BJ)": {"highest_filled": -6.18, "lowest_empty": -3.9}}, "dipole_e_Å": -0.09}, {"state": "the arriving gas", "is": "a molecule of AsC₄H₁₁", "lengths_Å": {"As75–H89": 1.52}, "stiff_vibrations_per_cm": [2159, 2173], "bonded_neighbours_Å": {"As75": "H90 1.52, H89 1.52, C76 2.01", "H89": "As75 1.52"}, "bader_charges_e": {"As75": 0.73, "H89": -0.27}, "homo_lumo_gap_eV": {"r²SCAN+rVV10": 5.76, "HSE06-D3(BJ)": 5.99}}, {"state": "the path's start", "is": "a minimum", "energy_eV": -1.39, "lengths_Å": {"H89–Cl74": 4.14, "As75–H89": 1.5, "As75–Al7": 2.56, "Al8–Cl74": 2.15}, "stiff_vibrations_per_cm": [2188, 2243, 2265], "bonded_neighbours_Å": {"Al7": "As6 2.41, As19 2.44, As4 2.48, As75 2.56", "Al8": "Cl74 2.15, As5 2.43, As20 2.47, As4 2.51", "Cl74": "Al8 2.15", "As75": "H89 1.50, H90 1.50, C76 1.99, Al7 2.56", "H89": "As75 1.50"}, "bader_charges_e": {"Al7": 2.08, "Al8": 2.2, "Cl74": -0.86, "As75": 0.47, "H89": -0.19, "sum over the atoms from the gas": 0.0}, "gap_eV": {"r²SCAN+rVV10": 1.97, "HSE06-D3(BJ)": 2.33}, "dipole_e_Å": 0.64}, {"state": "the path's end", "is": "no minimum, but the point to which the atoms were dragged", "energy_eV": 1.02, "lengths_Å": {"H89–Cl74": 1.28, "As75–H89": 5.17, "As75–Al7": 2.46, "Al8–Cl74": 7.27}}, {"state": "the surface after the step", "is": "a minimum", "lengths_Å": {"As75–Al7": 2.46}, "stiff_vibrations_per_cm": [2118, 2200], "bonded_neighbours_Å": {"Al7": "As6 2.46, As75 2.46, As19 2.49, As4 2.55", "Al8": "As5 2.38, As20 2.40, As4 2.43", "As75": "H90 1.53, C76 2.03, Al7 2.46"}, "bader_charges_e": {"Al7": 2.02, "Al8": 1.99, "As75": -0.16}, "gap_eV": {"r²SCAN+rVV10": 1.73, "HSE06-D3(BJ)": 2.15}, "band_edges_from_the_vacuum_eV": {"r²SCAN+rVV10": {"highest_filled": -5.46, "lowest_empty": -3.73}, "HSE06-D3(BJ)": {"highest_filled": -5.75, "lowest_empty": -3.6}}, "dipole_e_Å": 0.14}, {"state": "the leaving gas", "is": "a molecule of HCl", "lengths_Å": {"H89–Cl74": 1.28}, "stiff_vibrations_per_cm": [2971], "bonded_neighbours_Å": {"Cl74": "H89 1.28", "H89": "Cl74 1.28"}, "bader_charges_e": {"Cl74": -0.29, "H89": 0.29}, "homo_lumo_gap_eV": {"r²SCAN+rVV10": 7.77, "HSE06-D3(BJ)": 8.29}}]}, "structures": {"about": "Positions in Å of the reacting groups and the atoms that hold them, with the vacuum along +z. The slab is periodic in its plane, so two bonded atoms may be printed a cell apart. The minima and saddles are r²SCAN+rVV10's.", "the path's start": "As4 2.01 4.26 15.15; As5 6.01 3.96 15.53; As6 -2.03 3.95 15.50; Al7 -0.17 5.44 15.15; Al8 4.17 5.54 15.34; As19 0.00 7.02 13.31; As20 4.01 6.99 13.35; Cl74 4.00 6.68 17.15; As75 -0.01 6.76 17.33; C76 -1.34 6.59 18.80; C77 -2.74 6.84 18.24; H78 -2.82 7.82 17.77; H79 -3.01 6.08 17.50; H80 -3.47 6.79 19.05; C81 -1.22 5.17 19.34; H82 -1.94 5.04 20.16; H83 -1.45 4.42 18.58; H84 -0.22 4.97 19.74; C85 -0.99 7.62 19.86; H86 0.02 7.48 20.25; H87 -1.07 8.64 19.47; H88 -1.69 7.52 20.70; H89 0.16 8.24 17.19; H90 1.26 6.45 18.07", "the surface after the step": "As4 1.98 4.23 15.11; As5 6.04 3.98 15.55; As6 -2.01 3.99 15.54; Al7 -0.15 5.60 15.45; Al8 4.16 5.26 14.85; As19 -0.01 6.97 13.38; As20 4.01 7.06 13.27; As75 0.78 6.44 17.57; C76 -0.67 7.12 18.81; C77 -2.07 6.78 18.33; H78 -2.29 7.23 17.36; H79 -2.22 5.70 18.25; H80 -2.81 7.16 19.05; C81 -0.41 6.49 20.17; H82 -1.10 6.92 20.91; H83 -0.56 5.41 20.15; H84 0.61 6.68 20.52; C85 -0.48 8.63 18.90; H86 0.51 8.89 19.27; H87 -0.62 9.11 17.92; H88 -1.23 9.06 19.58; H90 0.67 4.98 18.02"}, "run_times": ["relaxations with the learned potential PET-MAD and D3(BJ) (74 atoms): 35 s on 8 vCPUs (AMD EPYC).", "search for the step's paths with the learned potential PET-MAD and D3(BJ), 2 runs (90 atoms): 1,380 to 2,868 s each on 16 vCPUs (AMD EPYC, Intel Xeon).", "r²SCAN+rVV10 relaxation in our DFT code, with the learned potential PET-MAD choosing the steps, 17 runs (74 to 90 atoms): 53 to 174 s each on 16 vCPUs (AMD EPYC, Intel Xeon).", "r²SCAN+rVV10 single point in our DFT code, with a search for lower electronic states, 21 runs (74 to 90 atoms): 104 to 350 s each on 16 vCPUs (AMD EPYC, AMD EPYC 9755, Intel Xeon).", "r²SCAN+rVV10 relaxation of a molecule in our DFT code, with the learned potential PET-MAD choosing the steps, 3 runs (2 to 16 atoms): 12 to 36 s each on 8 vCPUs (AMD EPYC).", "r²SCAN+rVV10 single point of a molecule in our DFT code, with a search for lower electronic states, 3 runs (2 to 16 atoms): 12 to 24 s each on 8 vCPUs (AMD EPYC).", "r²SCAN+rVV10 search for saddles and their ends in our DFT code, with the learned potential PET-MAD choosing the steps, 2 runs (90 atoms): 1,429 to 1,469 s each on 16 vCPUs (AMD EPYC).", "search for the lowest product with the learned potential PET-MAD and D3(BJ), 2 runs (90 atoms): 234 to 236 s each on 16 vCPUs (AMD EPYC, Intel Xeon).", "rev-vdW-DF2 single point in our DFT code, with a search for lower electronic states, 3 runs (74 to 88 atoms): 85 to 119 s each on 16 vCPUs (AMD EPYC, AMD EPYC 9755).", "RPBE single point in our DFT code, with a search for lower electronic states, 3 runs (74 to 88 atoms): 50 to 99 s each on 16 vCPUs (AMD EPYC, Intel Xeon).", "HSE06-D3(BJ) single point in our DFT code, with a search for lower electronic states, 3 runs (74 to 88 atoms): 19 to 24 s each on one H100.", "ωB97M-V single point in our DFT code, with a search for lower electronic states, 3 runs (74 to 88 atoms): 51 to 58 s each on one H100.", "rev-vdW-DF2 single point of a molecule in our DFT code, with a search for lower electronic states, 3 runs (2 to 16 atoms): 16 to 20 s each on 8 vCPUs (AMD EPYC, AMD EPYC 9755).", "RPBE single point of a molecule in our DFT code, with a search for lower electronic states, 3 runs (2 to 16 atoms): 10 to 15 s each on 8 vCPUs (AMD EPYC).", "HSE06-D3(BJ) single point of a molecule in our DFT code, with a search for lower electronic states, 3 runs (2 to 16 atoms): 17 to 27 s each on 8 vCPUs (AMD EPYC).", "ωB97M-V single point of a molecule in our DFT code, with a search for lower electronic states, 3 runs (2 to 16 atoms): 33 to 60 s each on 8 vCPUs (AMD EPYC).", "rev-vdW-DF2 single points on 2 structures in our DFT code, with a search for lower electronic states, 2 runs (90 atoms): 133 to 157 s each on 16 vCPUs (AMD EPYC).", "RPBE single points on 2 structures in our DFT code, with a search for lower electronic states, 2 runs (90 atoms): 201 to 296 s each on 16 vCPUs (Intel Xeon).", "HSE06-D3(BJ) single points on 2 structures in our DFT code, with a search for lower electronic states, 2 runs (90 atoms): 41 to 42 s each on one H100.", "ωB97M-V single points on 2 structures in our DFT code, with a search for lower electronic states, 2 runs (90 atoms): 112 to 119 s each on one H100.", "r²SCAN+rVV10 force constants by finite differences in our DFT code, 6 runs (74 to 90 atoms): 730 to 1,827 s each on 16 vCPUs (AMD EPYC 9755, Intel Xeon).", "r²SCAN+rVV10 force constants by finite differences in our DFT code, 3 runs (2 to 16 atoms): 34 to 74 s each on 8 vCPUs (AMD EPYC, Intel Xeon)."]}